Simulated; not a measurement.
{"formula": "La2H2TeSe", "space_group": "P-3m1", "property": "electric field gradients and quadrupole couplings", "method": {"name": "r²SCAN", "program": "dft", "known_error": "In our tests on 74 crystals, 83 quadrupole couplings of various elements lay typically 10% from the measured ones, and within 25% four times in five, though small ones can be far off."}, "notes": ["The gradients are for atoms at rest. Vzz is the tensor's principal value of largest size. A coupling is the size of eQVzz/h, for the isotope's tabulated quadrupole moment Q (Stone, IAEA, INDC(NDS)-0833, 2021).", "Spin–orbit coupling is left out, which can move the gradients at and beside Te. In our tests it moved some heavy elements' by next to nothing, and Bi's in Bi₂Se₃ by over half.", "Our tests had no ²H.", "The remaining notes are on the crystal's structure and ground state.", "The gap in r²SCAN is typically 20 to 30% too narrow, by our tests.", "With spin–orbit coupling a gap in r²SCAN is usually too narrow, so it needn't be nearer the real one than the gap without."], "structure": {"cell": {"a": 4.187, "c": 8.454}, "sites": [["La", "2d", "1/3", "2/3", 0.2646], ["H", "2d", "1/3", "2/3", 0.739], ["Te", "1a", 0, 0, 0], ["Se", "1b", 0, 0, 0.5]], "relaxed_in": "r²SCAN", "starting_structure": "a calculated one from the Alexandria database"}, "values": {"sites": {"La": {"Vzz_1e21_V_per_m2": 7.45, "asymmetry": 0.0, "Vzz_axis": "along c", "isotope": "139La", "quadrupole_coupling_size_MHz": 37.1, "highest_NQR_line_MHz": 7.95}, "H": {"Vzz_1e21_V_per_m2": -0.34, "asymmetry": 0.0, "isotope": "2H", "quadrupole_coupling_size_MHz": 0.024, "highest_NQR_line_MHz": 0.018}, "Te": {"Vzz_1e21_V_per_m2": 7.62, "asymmetry": 0.0}, "Se": {"Vzz_1e21_V_per_m2": 2.37, "asymmetry": 0.0}}}, "ground_state": {"method": "r²SCAN", "program": "dft", "energy_above_hull_meV_per_atom": 10, "magnetic_order": "none"}, "run_times": {"this_property": ["r²SCAN single point with electric field gradients (6 atoms, 375 k-points): 11 s on 4 vCPUs (Intel Xeon)."]}}